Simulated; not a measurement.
{"formula": "Mn4Au2CN", "space_group": "P-3m1", "property": "magnetic ground state among collinear orders", "method": {"name": "r²SCAN", "program": "dft", "known_error": "On metals of V to Ni other than oxides and halides in our tests, it told rightly whether a magnet has a net moment or is an antiferromagnet in 82 of 96, made strong magnets' net moments 14% too large on average, and gave moments to 13 of 22 that have no magnetic order. Its competing phases and elements may have used any of our builds. Put on one zero, their energies agreed within 0.13 meV per atom in nine of ten, but about one magnetic run in fifty ended in another state."}, "notes": ["The moments are spins alone, and a site's is that within a sphere whose radius is about 0.4 of its atom's shortest bond.", "A label such as Mn1 counts that element's sites, in the structure's order.", "The values with spin–orbit coupling rest on a further run, with no atom moved and the spins started along c. All the others leave it out.", "Plain r²SCAN's moments in the antiferromagnetic metals that we tested were about right where the measured ones are large, but 1 to 2 μB too high where those are about 2 μB or less. Plain r²SCAN also gives moments, small or large, to many metals that have no magnetic order.", "r²SCAN's large moments on Mn made several metals' volumes over 5% too large in our tests."], "caution": "Some of these results are doubtful; see the notes after them.", "values": {"magnetic_order": "antiferromagnetic", "kind_of_order_is_decided_in_this_method": true, "net_moment_μB_per_formula_unit": 0.0, "site_moments_μB": {"Mn1": [3.05, -3.05], "Mn2": [3.41, -3.41], "C": [0.15, -0.15]}, "with_spin_orbit": {"sizes_of_spin_moments_μB": {"Mn": {"from": 3.05, "to": 3.41}}}, "without_it_on_the_same_k_points": {"sizes_of_spin_moments_μB": {"Mn": {"from": 3.05, "to": 3.42}}}, "list_of_orders": [{"order": "the ground state's order (spins opposed in 2/3 of the Mn1–Mn1 pairs at 2.72 Å, 2/3 of the Mn2–Mn2 pairs at 2.85 Å, none at 4.09 Å and none of the Mn1–Mn2 pairs at 4.39 Å)", "energy_meV_per_magnetic_atom": -116}, {"order": "spins opposed in 2/3 of the Mn1–Mn1 pairs at 2.72 Å, 1/3 of the Mn2–Mn2 pairs at 2.85 Å, all at 4.09 Å and none of the Mn1–Mn2 pairs at 4.39 Å", "energy_meV_per_magnetic_atom": -109}, {"order": "spins opposed in 1/3 of the Mn1–Mn1 pairs at 2.72 Å, 2/3 of the Mn2–Mn2 pairs at 2.85 Å, none at 4.09 Å and none of the Mn1–Mn2 pairs at 4.39 Å", "energy_meV_per_magnetic_atom": -81}, {"order": "parallel spins", "energy_meV_per_magnetic_atom": 0}]}, "structure": {"cell": {"a": 2.98, "c": 13.294}, "sites": [["Mn", "2d", "1/3", "2/3", 0.083], ["Mn", "2d", "1/3", "2/3", 0.4141], ["Au", "2d", "1/3", "2/3", 0.7508], ["C", "1a", 0, 0, 0], ["N", "1b", 0, 0, 0.5]], "relaxed_in": "r²SCAN", "starting_structure": "a calculated one from the Open Quantum Materials Database"}, "ground_state": {"method": "r²SCAN", "program": "dft", "energy_above_hull_meV_per_atom": 122}, "notes_on_the_results": {"notes": ["By their coarse meshes of k-points, the list's energies can be several meV off.", "Spins are opposed in 2/3 of the Mn1–Mn1 pairs at 2.80 Å and in 2/3 of the Mn2–Mn2 pairs at 2.86 Å. The spins form alternating (110) layers, 1.5 Å apart. The pairs that N bridges at over 140° are Mn–N–Mn at 4.13 Å (180°), all parallel.", "This is the lowest state found from 23 collinear starts. The list's distances and energies, per Mn, are from rougher runs with fewer k-points, on the structure relaxed from parallel spins. With the two compared states relaxed and with the full k-points, this state lies 143 meV per Mn below parallel spins. The list leaves out further states, from −70 up.", "In its magnetic order, a distortion strains the crystal by up to 0.5% and shifts atoms by up to 0.06 Å, which is averaged out in the structure that is given. Before that averaging, Mn2 has 3 N (1 at 2.01 and 2 at 2.09 Å)."]}}